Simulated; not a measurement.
{"formula": "Pd3Au2Ge", "space_group": "Cmmm", "property": "orbital make-up of the electronic states", "method": {"name": "r²SCAN, with Löwdin's projections of the states", "program": "our DFT code", "known_error": "In our tests on 61 crystals, our DFT code and VASP agreed within 0.05 eV on a centre and 1 point on a share nine times in ten, but another choice of orbitals often changes a share by 10 to 60% of itself, and typically moves a centre by 0.1 eV, or by 0.3 for an early metal's d and 0.7 for a metal's p."}, "notes": ["Our DFT code projects the states on free atoms' orbitals, made orthogonal by Löwdin's method, and our own script averages over energy, so counts and shares are approximate.", "A shell's centre is the mean energy of the middle 80% of its filled states, over all its element's atoms, and its marks are the means around their 10% and 90% points. Its count includes its share of the bonds, so a formally empty shell has one too.", "Energies are from the Fermi level, and states are counted down to −12 eV, or −17 for Ge 4s and Ge 4p. A shell may have gaps between its marks, so its centre is a mean and needn't be a level. Weight in a distant band can pull a mark far out, and the centre too.", "Densities of states are of both spins, and are converged to about 5%, except beside narrow peaks and in dips. Those at the Fermi level are averaged over about 0.1 eV, so beside a steep edge they take in its tail.", "The rest of the states lies in shells that aren't named, such as most elements' outer s, or in no orbital, as between the atoms. Most metals' empty p shells aren't projected on, so their neighbours' counts and shares take in part of that weight.", "These states are calculated without spin–orbit coupling, which would split Au 5d."], "values": {"filled_shells": {"Pd 4d": {"electrons_per_atom": 9.4, "centre_eV": -3.05, "lower_mark_eV": -5.5, "upper_mark_eV": -1.4}, "Au 5d": {"electrons_per_atom": 9.7, "centre_eV": -4.2, "lower_mark_eV": -5.9, "upper_mark_eV": -1.9}, "Ge 4s": {"electrons_per_atom": 1.4, "centre_eV": -9.5, "lower_mark_eV": -11.3, "upper_mark_eV": -2.6}, "Ge 4p": {"electrons_per_atom": 2.7, "centre_eV": -4.62, "lower_mark_eV": -7.0, "upper_mark_eV": -0.9}}, "states_at_the_fermi_level_per_eV_per_atom": 0.34, "mean_states_per_eV_per_atom_in_ranges_from_the_fermi_level": {"−1.5 to 0 eV": 0.64, "−0.3 to 0 eV": 0.35, "0 to 0.3 eV": 0.36, "0 to 1.5 eV": 0.35}, "shares_at_the_fermi_level_percent": {"Pd 4d": 41, "Ge 4p": 20, "Au 5d": 10, "Ge 4s": 5, "the rest": 25}, "states_at_the_fermi_level_per_eV_per_atom_of_its_element": {"Pd 4d": 0.28, "Au 5d": 0.1, "Ge 4s": 0.1, "Ge 4p": 0.41}}, "structure": {"cell": {"a": 4.26, "b": 12.827, "c": 6.939}, "sites": [["Pd", "4k", 0, 0, 0.2594], ["Pd", "8n", 0, 0.3231, 0.2836], ["Au", "2b", 0.5, 0, 0], ["Au", "2c", 0.5, 0, 0.5], ["Au", "4i", 0, 0.1667, 0], ["Ge", "4j", 0, 0.1545, 0.5]], "relaxed_in": "r²SCAN", "starting_structure": "a calculated one from the Alexandria database"}, "ground_state": {"method": "r²SCAN", "program": "our DFT code", "energy_above_hull_meV_per_atom": 80, "magnetic_order": "none"}, "notes_on_the_results": {"notes": ["Within 1.5 eV of the Fermi level the density of states, per eV and atom and averaged over about 0.1 eV, is highest (1.71) at −1.45 eV. Within 1.5 eV of the Fermi level it is lowest (0.26) at the upper end of that range."]}, "run_times": {"this_property": ["Our DFT code, r²SCAN single point with density of states (12 atoms, 405 k-points, 2,560-point k-mesh for the density of states): 75 s on 16 vCPUs (Intel Xeon)."]}}